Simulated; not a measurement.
{"formula": "AuAsTe", "space_group": "Pca2_1", "property": "band gap under pressure", "method": {"name": "r²SCAN+rVV10, from cells of slightly less and more volume with the shape and atoms relaxed, at 0 K", "program": "dft", "known_error": "In our tests of r²SCAN on nine mostly stiff crystals without moments, the gap's dE/d ln V was on average 1.0 eV from the measured one and its dE/dP 7 meV per GPa, though a soft crystal's error per GPa can be many times that."}, "notes": ["Its molecules, chains or layers are only weakly bound to one another, so the modulus, and any slope per GPa, is rough.", "The slopes leave out spin–orbit coupling, which can change them.", "The remaining notes are on the crystal's structure and ground state.", "Without spin–orbit coupling, a narrow gap in r²SCAN+rVV10 of a compound of Sb, Te, Hg or Tl can be too wide as well as too narrow."], "structure": {"cell": {"a": 8.308, "b": 6.221, "c": 6.029}, "sites": [["Au", "4a", 0.0042, 0.2318, 0], ["As", "4a", 0.103, 0.1261, 0.3799], ["Te", "4a", 0.1007, 0.636, 0.0986]], "relaxed_in": "r²SCAN+rVV10", "starting_structure": "a calculated one from the Alexandria database"}, "values": {"gap_slope_with_pressure_meV_per_GPa": -140, "gap_slope_with_log_volume_eV": 4.1, "least_direct_gap_slope_with_log_volume_eV": 2.74, "hydrostatic_bulk_modulus_GPa": 29.4}, "ground_state": {"method": "r²SCAN+rVV10", "program": "dft", "energy_above_hull_meV_per_atom": 33, "band_gap_eV": 0.48, "band_gap_with_spin_orbit_eV": 0.5, "magnetic_order": "none"}, "notes_on_the_results": {"notes": ["With 2% less and more volume (steps of 0.02 in ln V), and the shape and atoms relaxed, the pressure changes by +0.64 and −0.53 GPa, which is a bulk modulus of 29.4 GPa. Each 1% of volume changes a by 0.93%, b by 0.07% and c by 0.00%.", "The r²SCAN+rVV10 gap changes by −86 meV when squeezed and by +78 meV when stretched, so dE/d ln V is 4.10 eV and dE/dP is −139.6 meV per GPa.", "The least direct gap changes by −56 meV when squeezed and by +53 meV when stretched, so its dE/d ln V is 2.74 eV and its dE/dP is −93.2 meV per GPa."]}, "run_times": {"this_property": ["r²SCAN+rVV10 relaxation in a fixed cell, 6 runs (12 atoms, 108 k-points): from 13 s (1 step) to 24 s (3 steps) on 16 vCPUs (AMD EPYC), summing to 2.1 min.", "r²SCAN+rVV10 single point with band energies, 3 runs (12 atoms, 72 k-points, bands at 52 k-points): 16 s each on 16 vCPUs (AMD EPYC), summing to 48 s.", "Together these used 47 vCPU-minutes."]}}